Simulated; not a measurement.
{"property": "core-level binding energies and their shifts (XPS)", "surface": "bare C54-TiSi₂(001)", "species": "GaMe3 (trimethylgallium), after a reaction on the surface. It is split into C2H6Ga (bonded to the surface's Si and Ti) and CH3 (bonded to the surface's Si and Ti). Within the adsorbate 1 Ga–C bond opened.", "structure_from": "r²SCAN+rVV10 in our DFT code relaxed it, after a search with a learned potential. That search was for the whole adsorbate and met this product on the way, so other products may lie lower, and the barrier to it wasn't calculated. In that functional it lies at -2.31 eV from the clean slab and the free adsorbate.", "series": ["Core levels of the products of the adsorption of compounds of Ga on bare C54-TiSi₂(001), changing the ligands", "Core levels of the products of the adsorption of the compounds MMe3 on bare C54-TiSi₂(001), changing the central atom M", "Core levels of the products of the adsorption of GaMe3 on bare silicides and aluminides, changing the compound"], "slab": "The slab was cut from the bulk crystal, with 4 atomic layers. The lowest 2 are held at the bulk's places. Here its cell has 32 Ti, 64 Si, Ga, 3 C and 9 H in all, on 1.57 nm², which makes 0.64 of the added species per nm². This four-layer slab takes a slight (2×1) distortion, which is calculated and not a measured one. The clean face is metastable, as a rearranged form of a slab of 96 atoms lies about 1.1 eV lower in r²SCAN+rVV10.", "definition": "A binding energy is the energy that takes one electron out of that atom's core shell, with the other electrons relaxed and the nuclei held, as in the main line of an X-ray photoelectron spectrum (XPS). It counts from the Fermi level. For a shift from a gas, the clean face's work function is added. A shift is this line less the other, so that a positive one is a higher binding energy. Its initial-state part is the change in the depth of the shell's Kohn–Sham level without a hole, and its final-state part is the rest, which is negative where the hole is better screened. Satellites, multiplets and vibrations are left out.", "method": "Plane-wave PAW DFT in VASP 6.6.1, in r²SCAN, RPBE and PBEsol, all on that one structure, with a cutoff of 450 eV, real-space projectors, Gaussian smearing of 0.15 eV, a Γ-centred 3×3 mesh, and the Coulomb kernel cut off across the vacuum. The PAW files are Ti_sv, Si_GW, Ga_d, C and H. Each energy is the difference of two self-consistent total energies, with and without the hole (ΔSCF). The hole is spherical and has no spin, and the rest of the core is frozen. The runs have no spin. The electron goes to the Fermi level. Our own classical correction, for a charge and its mirror image with the calculated dipole, takes out the repulsion of the hole's periodic images. Charges are Bader's, from critic2, and count the hole's own. They're only a rough guide to a shift, since a hole makes its atom's basin swell, and the border between two atoms of one element moves easily. So a species' gain of Bader electrons overstates what the hole draws from the slab, most of all where its atom is bonded to the surface. A bond here is a distance within about 0.4 Å of the sum of two covalent radii.", "scale": "The calculation gives only differences, so each functional is made to match one measured line of each element, which no shift depends on: Ga 2p3/2 at 1116.4 eV from the Fermi level in gallium (as given by the X-Ray Data Booklet); C 1s at 290.84 eV in CH4 gas (as given by Wang and Chong, 2025); Ti 2p3/2 at 453.8 eV from the Fermi level in titanium (as given by the X-Ray Data Booklet); Si 2p3/2 at 107.1 eV in SiH4 gas (our estimate from the 107.3 eV that Ozaki et al., 2016 give for Si 2p, which we take for the doublet's centre).", "known_errors": "Our lab check was on faces of metals, clean and with atoms or small molecules. r²SCAN missed 19 measured shifts of the substrate's own top atoms by 0.07 eV on average, or 20% of their mean size (RPBE by 0.06 eV and PBEsol by 0.06 eV), and by 0.1 at most, and had the right sign in 15 of the 15 of 0.2 eV or more. It missed 34 binding energies by 0.20 eV on average, or 0.05% (RPBE by 0.26 eV and PBEsol by 0.27 eV), and by 0.7 at most. In a change of those from one species or surface to another it missed by 0.29 eV, or 23% of the changes' mean size. That met our own marks. It had no case like this one, with such a species on this sort of substrate, so these values' errors may be larger. The scale of Ga and Ti is set in a metallic crystal, and carries over to other materials less well. On such scales r²SCAN's binding energies of gases were off from measurements by -0.1 to +0.1 eV for Sn, -1.2 to -0.3 eV for Ti, -1.1 to -0.3 eV for Cr, +0.3 to +0.4 eV for Fe and +0.2 to +0.9 eV for Co (at most 0.3%), and no other element was tested. A distance between such a line and another element's has that error too, and shifts between like compounds should be surer. On the molecules by which we chose the PAW files, r²SCAN's shifts differed on average from those of all-electron PySCF, whose whole core relaxes, by 0.04 eV for Ga (2%; 4 molecules; 0.29 eV in the final-state part alone), 0.05 eV for C (1%; 10 molecules; 0.03 eV in the final-state part alone), 0.09 eV for Ti (3%; 3 molecules; 0.10 eV in the final-state part alone) and 0.18 eV for Si (7%; 6 molecules; 0.11 eV in the final-state part alone). In tests on Al, Cu or Ru, a line moved by 0.02 eV on average and 0.07 at most with the holes twice as far apart, at the same coverage (6 holes, in PBEsol); by 0.01 eV on average and 0.02 at most with a finer k-mesh (6 holes, in PBEsol); by 0.04 eV on average and 0.14 at most with a cutoff of 600 eV and exact projectors (6 holes, in r²SCAN). At the top of a tall species the holes' distance moved one by 0.11 eV. No thicker slab of a metal was tested. No shift of a surface species from a free molecule was checked against measurements, and such a one also has the error of the face's vacuum level. The lines are for this coverage, and include the field of the species in the other cells. In three PBEsol tests outside metals, a quarter of the coverage moved a line by 0.14 to 0.37 eV, or 14 to 27% of the species' change to the vacuum level. A line also depends on its structure: bonds 0.02 Å shorter moved one molecule's Hf 4f by 0.22 eV.", "not_calculated": "The lines of 2 further sorts of atom in or beside the species.", "substrate": {"about": "Its own lines are of a hole in a supercell of 108 atoms of the bulk crystal, at the slab's calculated lattice. The scales' crystals have lattices of their own, so even a pure metal's line can differ a little from the one that sets its scale.", "binding_energy_eV": {"Ti 2p3/2": {"r²SCAN": 453.35, "RPBE": 453.39, "PBEsol": 453.36}, "Si 2p3/2": {"r²SCAN": 98.97, "RPBE": 99.08, "PBEsol": 99.16}}, "clean_face's_work_function_eV": {"r²SCAN": 3.76, "RPBE": 3.66, "PBEsol": 3.84}, "work_function_with_the_species_in_r²SCAN_eV": 3.47}, "lines": [{"line": "Ga 2p3/2", "atom": "Ga1", "which_is": "Ga in C2H6Ga, bonded to 2 C, and to 2 Si and 2 Ti of the surface", "atoms_like_it_with_itself": 1, "bond_lengths_ang": {"C": [2.0, 2.01], "surface Si": [2.42, 2.44], "surface Ti": [2.74, 2.93]}, "height_over_the_clean_face's_outermost_heavy_atom_ang": 1.6, "binding_energy_eV": {"r²SCAN": 1116.7, "RPBE": 1116.65, "PBEsol": 1116.64}, "shifts": [{"from": "free GaMe3's Ga bonded to 3 C", "eV": {"r²SCAN": -2.7, "RPBE": -2.7, "PBEsol": -2.59}, "initial-state_part_in_r²SCAN_eV": 0.65, "final-state_part_in_r²SCAN_eV": -3.35}], "in_r²SCAN": {"bader_charge_without_and_with_the_hole_e": [0.62, 0.43], "species'_gain_of_bader_electrons_with_the_hole": 1.08, "correction_for_the_hole's_images_already_included_eV": 0.0}}, {"line": "C 1s", "atom": "C2", "which_is": "C in CH3, bonded to 3 H, and to Si and Ti of the surface", "atoms_like_it_with_itself": 1, "bond_lengths_ang": {"H": [1.09, 1.09, 1.12], "surface Si": [1.95], "surface Ti": [2.7]}, "height_over_the_clean_face's_outermost_heavy_atom_ang": 2.0, "binding_energy_eV": {"r²SCAN": 284.42, "RPBE": 284.4, "PBEsol": 284.44}, "shifts": [{"from": "free GaMe3's C bonded to 3 H and Ga", "eV": {"r²SCAN": -1.4, "RPBE": -1.49, "PBEsol": -1.39}, "initial-state_part_in_r²SCAN_eV": 1.16, "final-state_part_in_r²SCAN_eV": -2.56}], "in_r²SCAN": {"bader_charge_without_and_with_the_hole_e": [-0.68, -1.35], "species'_gain_of_bader_electrons_with_the_hole": 0.47, "correction_for_the_hole's_images_already_included_eV": -0.01}}, {"line": "C 1s", "atom": "C3", "which_is": "C in C2H6Ga, bonded to 3 H and Ga, and to Ti of the surface", "atoms_like_it_with_itself": 2, "bond_lengths_ang": {"H": [1.09, 1.09, 1.11], "Ga": [2.01], "surface Ti": [2.74]}, "height_over_the_clean_face's_outermost_heavy_atom_ang": 2.7, "binding_energy_eV": {"r²SCAN": 284.46, "RPBE": 284.45, "PBEsol": 284.5}, "shifts": [{"from": "free GaMe3's C bonded to 3 H and Ga", "eV": {"r²SCAN": -1.35, "RPBE": -1.45, "PBEsol": -1.33}, "initial-state_part_in_r²SCAN_eV": 1.16, "final-state_part_in_r²SCAN_eV": -2.51}], "in_r²SCAN": {"bader_charge_without_and_with_the_hole_e": [-0.41, -1.22], "species'_gain_of_bader_electrons_with_the_hole": 0.61, "correction_for_the_hole's_images_already_included_eV": -0.03}}, {"line": "Ti 2p3/2", "atom": "Ti4", "which_is": "surface Ti bonded to H and 7 Si, and to C and Ga of the species", "atoms_like_it_with_itself": 1, "bond_lengths_ang": {"H": [2.2], "Si": "2.52 to 2.88", "species C": [2.76], "species Ga": [2.93]}, "height_over_the_clean_face's_outermost_heavy_atom_ang": 0.0, "binding_energy_eV": {"r²SCAN": 453.85, "RPBE": 453.85, "PBEsol": 453.82}, "shifts": [{"from": "the substrate's own line", "eV": {"r²SCAN": 0.49, "RPBE": 0.45, "PBEsol": 0.46}, "initial-state_part_in_r²SCAN_eV": 0.88, "final-state_part_in_r²SCAN_eV": -0.39}], "in_r²SCAN": {"bader_charge_without_and_with_the_hole_e": [1.24, 0.84], "correction_for_the_hole's_images_already_included_eV": 0.0}}, {"line": "Si 2p3/2", "atom": "Si5", "which_is": "surface Si bonded to 4 Ti and 3 Si, and to Ga of the species", "atoms_like_it_with_itself": 1, "bond_lengths_ang": {"Ti": [2.54, 2.55, 2.83, 2.9], "Si": [2.57, 2.59, 2.61], "species Ga": [2.42]}, "height_over_the_clean_face's_outermost_heavy_atom_ang": 0.0, "binding_energy_eV": {"r²SCAN": 98.99, "RPBE": 99.08, "PBEsol": 99.2}, "shifts": [{"from": "the substrate's own line", "eV": {"r²SCAN": 0.01, "RPBE": 0.0, "PBEsol": 0.04}, "initial-state_part_in_r²SCAN_eV": 0.09, "final-state_part_in_r²SCAN_eV": -0.08}], "in_r²SCAN": {"bader_charge_without_and_with_the_hole_e": [-0.59, -1.13], "correction_for_the_hole's_images_already_included_eV": 0.0}}, {"line": "Ti 2p3/2", "atom": "Ti6", "which_is": "surface Ti bonded to 7 Si, and to Ga and C of the species", "atoms_like_it_with_itself": 1, "bond_lengths_ang": {"Si": "2.54 to 2.90", "species Ga": [2.74], "species C": [2.74]}, "height_over_the_clean_face's_outermost_heavy_atom_ang": 0.0, "binding_energy_eV": {"r²SCAN": 453.97, "RPBE": 453.96, "PBEsol": 453.94}, "shifts": [{"from": "the substrate's own line", "eV": {"r²SCAN": 0.62, "RPBE": 0.57, "PBEsol": 0.58}, "initial-state_part_in_r²SCAN_eV": 1.04, "final-state_part_in_r²SCAN_eV": -0.42}], "in_r²SCAN": {"bader_charge_without_and_with_the_hole_e": [1.26, 0.86], "correction_for_the_hole's_images_already_included_eV": 0.0}}, {"line": "Ti 2p3/2", "atom": "Ti7", "which_is": "surface Ti bonded to 8 Si, and to C of the species", "atoms_like_it_with_itself": 1, "bond_lengths_ang": {"Si": "2.54 to 2.96", "species C": [2.7]}, "height_over_the_clean_face's_outermost_heavy_atom_ang": -0.1, "binding_energy_eV": {"r²SCAN": 453.68, "RPBE": 453.69, "PBEsol": 453.66}, "shifts": [{"from": "the substrate's own line", "eV": {"r²SCAN": 0.33, "RPBE": 0.3, "PBEsol": 0.3}, "initial-state_part_in_r²SCAN_eV": 0.62, "final-state_part_in_r²SCAN_eV": -0.29}], "in_r²SCAN": {"bader_charge_without_and_with_the_hole_e": [1.21, 0.81], "correction_for_the_hole's_images_already_included_eV": 0.0}}], "agreement_of_the_functionals": {"shifts_whose_sign_they_agree_on": 6, "shifts_whose_sign_they_disagree_on": 0, "other_shifts_within_0.1_eV_of_zero_in_one_or_more": 1, "their_mean_span": "0.07 eV, or 7% of the shifts' mean size"}, "clean_face's_top_atoms'_binding_energies_in_r²SCAN_eV": ["Si bonded to 2 Si and 4 Ti, 0.1 Å deep: 99.04", "Ti bonded to 8 Si, 0.1 Å deep: 453.74", "Ti bonded to 10 Si, 2.2 Å deep: 453.35", "Ti bonded to 10 Si, 2.1 Å deep: 453.68", "Si bonded to 2 Si and 5 Ti, 2.2 Å deep: 99.11"], "structure": {"about": "In Å, with z along the outward normal. The atoms with lines are numbered, and the rest of the species and the slab's nearest atoms follow.", "cell_ang": [[12.547, 0.0, 0.0], [-1.763, 12.492, 0.0], [0.0, 0.0, 20.0]], "atoms": ["Ga1 0.00 0.00 0.00", "C2 -4.41 -0.40 0.39", "C3 -1.10 1.28 1.10", "Ti4 1.84 -1.59 -1.62", "Si5 1.33 1.19 -1.64", "Ti6 -1.54 1.62 -1.59", "Ti7 -6.14 -0.15 -1.67", "H -1.70 0.70 1.80", "H -1.81 1.98 0.61", "H -0.41 1.92 1.65", "C 1.13 -1.30 1.02", "H 1.67 -0.71 1.77", "H 1.92 -1.92 0.55", "H 0.48 -2.01 1.53", "H -4.43 -1.25 1.07", "H -5.44 0.02 0.43", "H -3.79 0.40 0.81", "Si -3.76 -1.01 -1.34", "Si -1.37 -1.04 -1.72", "Si 1.41 -0.31 -3.75", "Ti 0.59 2.26 -3.83", "Si -2.13 2.80 -3.76", "Si -5.67 -1.47 -3.79", "Ti 3.07 3.06 -1.72", "Si -6.57 1.16 -3.83", "Si -6.87 2.30 -1.71", "Si -8.80 0.32 -1.63", "Si 2.72 -4.02 -1.69", "Si 2.35 -2.91 -3.81", "Si 0.27 3.58 -1.67", "Si -1.15 0.20 -3.78", "Si -7.99 -2.10 -1.62", "Si -2.54 4.20 -1.61", "Si -5.31 -2.86 -1.66", "Si 0.17 -3.94 -1.71", "Si -4.35 2.20 -1.71", "Si 3.34 1.67 -3.80", "Ti -3.87 0.62 -3.65", "Ti -0.37 -2.42 -3.72", "Ti -8.39 -0.88 -3.84"]}, "run_times": ["the ground state of a slab in VASP, in PBEsol and then RPBE and then r²SCAN (109 atoms): 2,342 s on 16 vCPUs (AMD EPYC).", "a core hole of a slab in VASP, in PBEsol and then RPBE and then r²SCAN, 7 runs (109 atoms): 2,521 to 4,900 s each on 16 vCPUs (AMD EPYC, Intel Xeon)."]}